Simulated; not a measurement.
{"formula": "SrCu2F8", "space_group": "I422", "property": "Seebeck coefficient against doping and temperature", "of": {"carriers": "electrons"}, "method": {"name": "Boltzmann equation at a constant relaxation time, on HSE06's bands with spin–orbit coupling, as our own script fitted them to its levels and r²SCAN's", "program": "The DFT code and BoltzTraP2 26.3.1", "known_error": "In our only tests with gaps over 1 eV in r²SCAN, on three oxides and TiCoSb, whose gaps reach 2.2 eV, it fell short of all 14 measured coefficients, typically by a third."}, "notes": ["BoltzTraP2 interpolated the bands from 36 k-points that symmetry leaves distinct, and misses further points near the edges by about 3 meV.", "Each mass is that of one parabolic band with as many electrons and the same conductivity or Seebeck coefficient.", "The values without an axis are for grains of all orientations side by side.", "While one sign of carrier conducts, the coefficient depends on how the relaxation time changes with energy, and not on its length. The second set of values has scattering in proportion to the density of states, which in doped crystals missed measurements by more, nearly always falling short, and sometimes had the wrong sign.", "Doping only moves the Fermi level in the static crystal's bands, which is crude at 10²¹ per cm³. Phonon drag and polarons are left out, and whether the crystal can be so doped or so heated isn't calculated.", "The remaining notes are on the crystal's structure and ground state.", "In our tests on oxides and fluorides of Cu or Ag that is beyond divalent, the gap in r²SCAN was typically 45 to 65% narrower than HSE06's, which may itself be too wide."], "caution": "Some of these results are doubtful; see the notes after them.", "values": {"net_doping_per_cm3": [1e+18, 1e+19, 1e+20, 1e+21], "seebeck_coefficient_microvolt_per_K": {"300 K": [-738, -540, -342, -149], "600 K": [-806, -608, -410, -212], "900 K": [-835, -637, -438, -239]}, "seebeck_coefficient_with_scattering_by_density_of_states_microvolt_per_K": {"300 K": [-686, -488, -291, -100], "600 K": [-766, -567, -369, -171], "900 K": [-804, -606, -408, -208]}, "seebeck_coefficient_by_axis_microvolt_per_K": {"a": {"300 K": [-754, -556, -359, -170], "600 K": [-819, -620, -422, -224], "900 K": [-841, -643, -444, -244]}, "c": {"300 K": [-728, -530, -332, -135], "600 K": [-797, -599, -400, -203], "900 K": [-830, -632, -433, -234]}}, "conductivity_over_relaxation_time_1e18_per_ohm_m_s": {"300 K": [0.0049, 0.049, 0.48, 4.1], "600 K": [0.0024, 0.024, 0.23, 2.1], "900 K": [0.0015, 0.015, 0.15, 1.3]}, "conductivity_over_relaxation_time_by_axis_1e18_per_ohm_m_s": {"a": {"300 K": [0.0028, 0.028, 0.28, 2.5], "600 K": [0.0015, 0.015, 0.15, 1.4], "900 K": [0.00099, 0.0099, 0.098, 0.92]}, "c": {"300 K": [0.0091, 0.091, 0.89, 7.4], "600 K": [0.0041, 0.04, 0.4, 3.5], "900 K": [0.0024, 0.024, 0.24, 2.2]}}, "fermi_level_above_the_conduction_band_bottom_eV": {"300 K": [-0.17, -0.11, -0.05, 0.02], "600 K": [-0.4, -0.28, -0.16, -0.04], "900 K": [-0.65, -0.48, -0.3, -0.11]}, "conductivity_mass_in_electron_masses": {"300 K": [5.8, 5.8, 5.9, 6.8], "600 K": [12, 12, 12, 13], "900 K": [19, 19, 19, 21]}, "seebeck_mass_in_electron_masses": {"300 K": [6.7, 6.7, 6.6, 6.1], "600 K": [5.6, 5.6, 5.6, 5.3], "900 K": [4.7, 4.7, 4.7, 4.4]}, "highest_power_factor_over_relaxation_time_1e10_W_per_m_K2_s": {"300 K": 9.7, "600 K": 9.5, "900 K": 7.7}, "doping_at_that_power_factor_per_cm3": {"300 K": 7e+20, "600 K": 1e+21, "900 K": 1e+21}, "seebeck_coefficient_at_that_power_factor_microvolt_per_K": {"300 K": -184, "600 K": -212, "900 K": -239}, "gap_of_these_bands_eV": 3.97}, "structure": {"cell": {"a": 5.426, "c": 10.891}, "sites": [["Sr", "2a", 0, 0, 0], ["Cu", "4d", 0, 0.5, 0.25], ["F", "16k", 0.1596, 0.3334, 0.8626]], "relaxed_in": "r²SCAN", "starting_structure": "a calculated one, made by putting other elements into a structure from the Materials Project or the Crystallography Open Database and relaxing it with the learned potential PET-OMat"}, "ground_state": {"method": "r²SCAN", "program": "dft", "energy_above_hull_meV_per_atom": 61, "magnetic_order": "none"}, "notes_on_the_results": {"notes": ["The electrons are so heavy that they may hop rather than move in bands, which the calculation assumes.", "The bands are r²SCAN's, corrected by a fit to HSE06's own levels at 41 k-points. Near the edges the fit misses a point that is left out of it by about 20 meV, on average.", "The bands have a gap of 3.97 eV, against a gap of 1.86 eV in r²SCAN with spin–orbit coupling.", "Within 0.3 eV of their bottom, the conduction bands have minima at the zone-boundary point k = (0.5, 0.5, 0) (2 valleys) and at the zone-boundary point k = (0.5, 0, 0.5) (one valley, 0.14 eV higher). Here k is in the reciprocal axes of the conventional cell. Near the valence band's top the fit misses one of HSE06's own levels by 79 meV. Valleys with a barrier of under 15 meV between them count as one.", "The highest power factor is sought among the dopings of 10¹⁷ to 10²¹ per cm³ that give the coefficient the carriers' own sign, and leave the Fermi level within 0.5 eV of the gap. At 600 and 900 K it is still rising at one of those limits.", "The remaining notes are on the crystal's structure and ground state.", "Another structure of this formula, one from Alexandria in space group C2, lies 7 meV per atom below the crystal."]}, "run_times": {"this_property": ["r²SCAN+SOC single point with band energies, 2 runs (11 atoms, 75 k-points): 14 s (bands at 30 k-points) and 16 s (bands at 46 k-points) on 16 vCPUs (AMD EPYC).", "r²SCAN+SOC single point with band energies (11 atoms, 75 k-points, bands at 6 k-points): 21 s on 4 vCPUs (AMD EPYC).", "Gaussian-process model of a hybrid's correction to the bands, 4 runs: 2 s each on 4 vCPUs (AMD EPYC), summing to 8 s.", "HSE06+SOC single point with band energies, 3 runs (11 atoms, 3×3×3 k-mesh, light settings): from 61 s (bands at 18 k-points) to 88 s (bands at 14 k-points) on 16 vCPUs (AMD EPYC), summing to 3.5 min.", "BoltzTraP2, band interpolation and Boltzmann transport (11 atoms, 28 bands, 36 irreducible k-points): 10 s on 4 vCPUs (AMD EPYC).", "BoltzTraP2, band interpolation and search for valleys (11 atoms, 28 bands, 36 irreducible k-points): 3 s on 4 vCPUs (AMD EPYC).", "Together these used 67 vCPU-minutes."]}}